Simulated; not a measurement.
{"material": "amorphous Hf₀.₉Sc₀.₁O₁.₉₅ on monolayer MoS₂", "family": "amorphous insulators on monolayer channels", "design": {"channel": "MoS2", "host": "Hf", "guest": "Sc", "share": 0.1, "nitrogen": 0}, "what": "one periodic stack of amorphous Hf₀.₉Sc₀.₁O₁.₉₅ and monolayer MoS₂, with two interfaces", "formula": "Hf34Mo12Sc4H8O78S24", "method": "A stack is periodic, with one perfect trigonal prismatic sheet of 12 formula units between the two faces of a film of the insulator. The film was melted and quenched alone by the learned potential PET-MAD, with every mass set to 25 u, and four hydrogens on each face, which extra anions balance (two H₂O in an oxide). Restraints kept it within 21 Å, the anions apart, and each hydrogen on an anion near its face. That potential, with D3's dispersion, laid the sheet on the film and set the stack's height. Then r²SCAN+rVV10 relaxed its atoms for up to about eight steps at Γ, and r²SCAN at one other k-point lined up the sheet and the film's middle by the potentials at their atoms. The insulator's edges are medians over 6 cells of the glass alone, which PET-MAD quenched and r²SCAN relaxed. They are from PBE0 with 1/ε∞ of exact exchange, in one snapshot of PET-MAD's zero-point and 300 K vibrations. The sheet is cut from the 2H crystal, as r²SCAN+rVV10 relaxes that. Its edges are the free sheet's in HSE06, each moved as spin–orbit coupling moves r²SCAN's. The code is our DFT code, but for the crystal, the spin–orbit shifts and the glass's ε∞, which are VASP's.", "check_against_measurements": {"summary": "This method failed its check, against 20 barriers for holes by photoemission on MoS₂ and WS₂ of one or more layers. A change of insulator was 1.31 eV off (root mean square), where 0.5 was allowed and predicting no change gives 1.28. The values were 1.0 eV off, and the worst, one each of TiO₂ and ZnO, 2.5 eV. Three changes of channel on silica were 0.95 eV off, against 0.57. Six conduction edges by internal photoemission were from 0.4 eV too low to 1.4 eV too high. These figures are from before hydrogen was tethered to the anions in the melt. The channel's gap, which the barrier for electrons subtracts, is unchecked, as are the density, the permittivity and the bonds.", "properties": {}}, "caveats": ["The barriers rest on the dipoles of the film's faces, which the potential and the assumed amount of hydrogen set, and the standard errors leave that out. The potential feels no long-range field, and nothing keeps a film unpolarised. So a stack's barriers are for the film's middle, between faces whose own can differ by 2 eV. An insulator that is grown on a sheet may meet it quite differently, and its screening of the sheet's gap isn't included.", "A stack has a gap if r²SCAN gives it over 0.3 eV at its one k-point. The others are averaged in, and the mean is unsound if they are the majority.", "By our own rule, a cell is partly crystallised if its cations' strongest Bragg peak is over half a perfect crystal's. Glassy ones have 0.15 to 0.4 of it, and some lie between.", "The hybrid's gaps of these glasses can miss those of real films by about 2 eV either way. Silica's is 9.9 eV against a measured 8.9 (Afanas'ev and Stesmans, 2000).", "The quick quench leaves defects in some films, such as molecules of water, or silicon with under four anions."], "against_photoemission": "This very pair wasn't compared. In the check's HfO₂ on multilayer MoS₂, the barrier for holes is 0.19 eV above the median of 2 series of measurements (whose values span 0.2 eV). This design may miss by another amount.", "this_stack": {"electron_barrier_ev": 2.202, "hole_barrier_ev": 1.771, "r2scan_gap_at_one_k_point_ev": 2.145}, "mean_of_all_stacks": {"electron_barrier_ev": 2.398, "hole_barrier_ev": 1.575, "percent_with_a_gap": 100.0}, "partly_crystallised": false, "strongest_bragg_peak_of_the_cations": 0.341, "closest_pair_across_without_hydrogen": {"atoms": "S–O", "angstrom": 3.14}, "hydrogens_on_no_anion": 0, "oxygens_with_two_or_more_hydrogens": 0, "quench_ps": 13.8, "structure_from_learned_potential": {"lattice_angstrom": [[11.0, 0.0, 0.0], [-5.5, 9.526, 0.0], [0.0, 0.0, 25.319]], "sites_fractional": [["Mo", 0.1605, 0.6595, 0.0563], ["S", 0.8258, 0.3269, 0.9946], ["S", 0.8271, 0.3261, 0.1174], ["Mo", 0.3276, 0.993, 0.0564], ["S", 0.9932, 0.6593, 0.9953], ["S", 0.9939, 0.659, 0.1181], ["Mo", 0.1615, 0.1601, 0.0556], ["S", 0.8247, 0.8235, 0.9971], ["S", 0.8266, 0.8268, 0.1182], ["Mo", 0.3269, 0.4933, 0.0562], ["S", 0.9932, 0.1596, 0.9946], ["S", 0.9941, 0.1613, 0.1156], ["Mo", 0.4934, 0.8259, 0.0565], ["S", 0.1611, 0.4943, 0.9946], ["S", 0.1599, 0.493, 0.1174], ["Mo", 0.4939, 0.3262, 0.0564], ["S", 0.1607, 0.992, 0.995], ["S", 0.1615, 0.9945, 0.1178], ["Mo", 0.6579, 0.6573, 0.0574], ["S", 0.3283, 0.3274, 0.9946], ["S", 0.3266, 0.3266, 0.1174], ["Mo", 0.8255, 0.9927, 0.0563], ["S", 0.494, 0.6597, 0.9952], ["S", 0.492, 0.6593, 0.1182], ["Mo", 0.66, 0.1597, 0.0562], ["S", 0.3275, 0.8264, 0.995], ["S", 0.3269, 0.8265, 0.1178], ["Mo", 0.8262, 0.4925, 0.0567], ["S", 0.4934, 0.1596, 0.9949], ["S", 0.4938, 0.1596, 0.1177], ["Mo", 0.9942, 0.8257, 0.0571], ["S", 0.6601, 0.493, 0.9954], ["S", 0.6597, 0.4918, 0.1185], ["Mo", 0.9935, 0.3281, 0.0555], ["S", 0.6595, 0.9927, 0.9948], ["S", 0.6599, 0.9936, 0.1178], ["O", 0.5347, 0.7132, 0.7691], ["Sc", 0.916, 0.5365, 0.7786], ["O", 0.7524, 0.6925, 0.3658], ["Hf", 0.267, 0.8181, 0.5257], ["O", 0.9557, 0.8826, 0.426], ["Hf", 0.5798, 0.5508, 0.7938], ["O", 0.8696, 0.0158, 0.6158], ["O", 0.5679, 0.5113, 0.433], ["O", 0.9606, 0.4541, 0.4127], ["O", 0.3913, 0.4634, 0.7358], ["Hf", 0.7123, 0.0042, 0.3718], ["O", 0.123, 0.3482, 0.3345], ["O", 0.4327, 0.1927, 0.4493], ["O", 0.5689, 0.2539, 0.8599], ["O", 0.0993, 0.3919, 0.5968], ["O", 0.8962, 0.999, 0.7261], ["Hf", 0.6391, 0.8942, 0.5114], ["Hf", 0.4465, 0.3708, 0.6754], ["Hf", 0.4197, 0.7325, 0.6236], ["O", 0.8853, 0.7977, 0.666], ["O", 0.6367, 0.5035, 0.2675], ["O", 0.7883, 0.6558, 0.5773], ["O", 0.2544, 0.6028, 0.6738], ["Hf", 0.9632, 0.195, 0.5709], ["O", 0.6485, 0.5804, 0.7048], ["O", 0.5918, 0.8625, 0.6866], ["Hf", 0.0438, 0.444, 0.6669], ["Hf", 0.9108, 0.953, 0.8142], ["Hf", 0.2185, 0.4866, 0.5146], ["Sc", 0.5571, 0.9259, 0.77], ["Sc", 0.7319, 0.7116, 0.4474], ["Hf", 0.9237, 0.5921, 0.5314], ["O", 0.6702, 0.1415, 0.4204], ["O", 0.0962, 0.9684, 0.7812], ["Hf", 0.971, 0.0456, 0.4667], ["O", 0.9368, 0.5358, 0.6996], ["Hf", 0.3162, 0.6006, 0.7527], ["O", 0.2488, 0.9616, 0.7037], ["O", 0.3476, 0.7931, 0.7573], ["O", 0.5534, 0.1278, 0.6278], ["O", 0.5982, 0.5968, 0.8686], ["O", 0.3161, 0.0288, 0.544], ["O", 0.7743, 0.3488, 0.5034], ["O", 0.0962, 0.3943, 0.7378], ["O", 0.8298, 0.9513, 0.3239], ["Hf", 0.2437, 0.8958, 0.7771], ["Hf", 0.6746, 0.3011, 0.579], ["Hf", 0.9439, 0.8543, 0.3506], ["Hf", 0.8715, 0.2753, 0.4496], ["O", 0.0599, 0.7933, 0.5486], ["O", 0.8702, 0.4718, 0.5998], ["O", 0.8443, 0.8728, 0.5147], ["O", 0.3435, 0.4029, 0.5327], ["O", 0.3796, 0.3633, 0.3535], ["O", 0.8302, 0.3217, 0.7909], ["Hf", 0.2873, 0.1714, 0.3823], ["O", 0.8151, 0.5876, 0.4693], ["O", 0.7839, 0.1988, 0.586], ["O", 0.1229, 0.9877, 0.6263], ["Hf", 0.7244, 0.7891, 0.7124], ["O", 0.0886, 0.7064, 0.7979], ["O", 0.6974, 0.8807, 0.4339], ["Hf", 0.2276, 0.3108, 0.7852], ["Hf", 0.5537, 0.531, 0.5601], ["Hf", 0.1036, 0.6583, 0.3986], ["O", 0.2156, 0.2137, 0.7112], ["O", 0.5955, 0.9, 0.5897], ["O", 0.1051, 0.6045, 0.5062], ["Hf", 0.2885, 0.5024, 0.3655], ["Hf", 0.9402, 0.8806, 0.5837], ["Hf", 0.6101, 0.2437, 0.7821], ["O", 0.8057, 0.1727, 0.3149], ["O", 0.4757, 0.9221, 0.4927], ["O", 0.7101, 0.47, 0.7901], ["O", 0.0367, 0.3077, 0.4984], ["Hf", 0.8843, 0.1919, 0.7576], ["O", 0.2305, 0.642, 0.3527], ["O", 0.2421, 0.8352, 0.444], ["O", 0.7844, 0.7569, 0.7839], ["O", 0.5463, 0.3469, 0.5296], ["O", 0.6192, 0.4243, 0.625], ["O", 0.3596, 0.2329, 0.6129], ["O", 0.0291, 0.1758, 0.8072], ["O", 0.0771, 0.1, 0.5421], ["Hf", 0.6363, 0.3806, 0.4467], ["O", 0.6539, 0.3749, 0.3708], ["O", 0.1876, 0.1602, 0.4523], ["O", 0.5096, 0.2741, 0.722], ["O", 0.5085, 0.9055, 0.3666], ["O", 0.4519, 0.0348, 0.7975], ["O", 0.5868, 0.6869, 0.5137], ["Hf", 0.4431, 0.9966, 0.4167], ["O", 0.9279, 0.9148, 0.8858], ["O", 0.4082, 0.3372, 0.8195], ["Sc", 0.8042, 0.5817, 0.6543], ["O", 0.7537, 0.0068, 0.8044], ["O", 0.4818, 0.6233, 0.3313], ["Hf", 0.5949, 0.5057, 0.341], ["O", 0.9202, 0.1429, 0.407], ["O", 0.0289, 0.7351, 0.3477], ["Hf", 0.3313, 0.034, 0.6271], ["O", 0.3403, 0.6762, 0.5507], ["O", 0.2632, 0.4894, 0.8175], ["O", 0.6673, 0.1103, 0.7288], ["O", 0.3521, 0.0465, 0.3607], ["O", 0.8947, 0.2331, 0.6769], ["O", 0.8207, 0.0881, 0.506], ["O", 0.1034, 0.0682, 0.3411], ["O", 0.3181, 0.8468, 0.6096], ["O", 0.2744, 0.5198, 0.4418], ["Hf", 0.9932, 0.1618, 0.3091], ["Hf", 0.6983, 0.0622, 0.6477], ["O", 0.0322, 0.1592, 0.2364], ["Hf", 0.0827, 0.0121, 0.7016], ["O", 0.4748, 0.5736, 0.6235], ["Hf", 0.3158, 0.2033, 0.519], ["H", 0.8027, 0.2582, 0.3192], ["H", 0.6515, 0.4892, 0.2315], ["H", 0.5136, 0.7222, 0.329], ["H", 0.0277, 0.1624, 0.1987], ["H", 0.9272, 0.893, 0.9224], ["H", 0.447, 0.2957, 0.8451], ["H", 0.672, 0.6809, 0.8843], ["H", 0.6337, 0.3388, 0.8781]]}, "structure_after_r2scan": {"lattice_angstrom": [[11.0, 0.0, 0.0], [-5.5, 9.526, 0.0], [0.0, 0.0, 25.319]], "sites_fractional": [["Mo", 0.0935, 0.5851, 0.0502], ["S", 0.7603, 0.2521, 0.9883], ["S", 0.7597, 0.2516, 0.1118], ["Mo", 0.2612, 0.9183, 0.0505], ["S", 0.9266, 0.5853, 0.9886], ["S", 0.9265, 0.5846, 0.112], ["Mo", 0.0938, 0.0857, 0.0504], ["S", 0.7593, 0.751, 0.9892], ["S", 0.7594, 0.7513, 0.1123], ["Mo", 0.2601, 0.4184, 0.05], ["S", 0.9266, 0.0859, 0.9889], ["S", 0.9266, 0.0853, 0.1116], ["Mo", 0.4269, 0.7513, 0.0501], ["S", 0.0934, 0.4187, 0.9884], ["S", 0.0937, 0.4187, 0.112], ["Mo", 0.4266, 0.2512, 0.05], ["S", 0.0943, 0.9181, 0.9897], ["S", 0.0939, 0.9187, 0.1121], ["Mo", 0.5928, 0.5845, 0.0504], ["S", 0.2599, 0.2515, 0.9882], ["S", 0.2606, 0.2521, 0.1118], ["Mo", 0.7598, 0.9181, 0.0503], ["S", 0.4268, 0.5847, 0.9883], ["S", 0.4263, 0.5847, 0.1119], ["Mo", 0.5935, 0.085, 0.0499], ["S", 0.2605, 0.7516, 0.9885], ["S", 0.2606, 0.7514, 0.112], ["Mo", 0.7599, 0.4183, 0.0501], ["S", 0.4268, 0.0846, 0.9882], ["S", 0.4275, 0.0852, 0.1119], ["Mo", 0.9262, 0.7512, 0.0507], ["S", 0.5932, 0.4185, 0.9884], ["S", 0.5929, 0.4177, 0.1118], ["Mo", 0.9268, 0.2525, 0.0503], ["S", 0.5937, 0.9181, 0.9883], ["S", 0.5932, 0.9184, 0.1117], ["O", 0.5531, 0.7335, 0.7693], ["Sc", 0.9359, 0.5559, 0.7811], ["O", 0.7717, 0.7186, 0.3681], ["Hf", 0.2873, 0.8423, 0.5274], ["O", 0.9775, 0.9085, 0.4275], ["Hf", 0.5997, 0.5718, 0.7943], ["O", 0.8873, 0.0361, 0.6174], ["O", 0.5899, 0.5355, 0.436], ["O", 0.9774, 0.4737, 0.4147], ["O", 0.4079, 0.4823, 0.7373], ["Hf", 0.7332, 0.0276, 0.3741], ["O", 0.1424, 0.3712, 0.3338], ["O", 0.454, 0.2172, 0.4511], ["O", 0.5907, 0.2739, 0.8611], ["O", 0.1195, 0.4164, 0.5984], ["O", 0.9129, 0.0199, 0.7276], ["Hf", 0.6592, 0.9174, 0.5134], ["Hf", 0.4653, 0.3943, 0.6762], ["Hf", 0.4378, 0.7553, 0.6253], ["O", 0.9039, 0.8192, 0.6673], ["O", 0.6533, 0.5305, 0.27], ["O", 0.8082, 0.6771, 0.5783], ["O", 0.2738, 0.6259, 0.676], ["Hf", 0.9826, 0.2175, 0.5736], ["O", 0.6663, 0.6018, 0.7063], ["O", 0.6075, 0.8842, 0.6881], ["Hf", 0.0635, 0.4673, 0.6686], ["Hf", 0.9263, 0.9726, 0.816], ["Hf", 0.2383, 0.5088, 0.5166], ["Sc", 0.5751, 0.9471, 0.7717], ["Sc", 0.7547, 0.7369, 0.4498], ["Hf", 0.9436, 0.6137, 0.533], ["O", 0.6906, 0.1655, 0.4226], ["O", 0.113, 0.9885, 0.7836], ["Hf", 0.9931, 0.0703, 0.469], ["O", 0.9559, 0.5582, 0.7019], ["Hf", 0.3328, 0.619, 0.7552], ["O", 0.2667, 0.9803, 0.7055], ["O", 0.3652, 0.8125, 0.7615], ["O", 0.5727, 0.1507, 0.6293], ["O", 0.6206, 0.6183, 0.8689], ["O", 0.3356, 0.0517, 0.5461], ["O", 0.7954, 0.3731, 0.5054], ["O", 0.1148, 0.4169, 0.7395], ["O", 0.8499, 0.9761, 0.3257], ["Hf", 0.2625, 0.9173, 0.7791], ["Hf", 0.6944, 0.3238, 0.5808], ["Hf", 0.9644, 0.8776, 0.3525], ["Hf", 0.8915, 0.2967, 0.4521], ["O", 0.0802, 0.8148, 0.5511], ["O", 0.8911, 0.4941, 0.6019], ["O", 0.865, 0.8957, 0.5162], ["O", 0.364, 0.4265, 0.5341], ["O", 0.398, 0.388, 0.3567], ["O", 0.849, 0.3415, 0.7921], ["Hf", 0.3064, 0.1948, 0.3839], ["O", 0.8402, 0.6128, 0.4698], ["O", 0.8032, 0.2213, 0.5873], ["O", 0.1429, 0.0114, 0.6285], ["Hf", 0.7409, 0.8108, 0.7135], ["O", 0.1066, 0.728, 0.8001], ["O", 0.718, 0.9044, 0.4361], ["Hf", 0.2481, 0.3286, 0.7872], ["Hf", 0.5739, 0.5537, 0.5617], ["Hf", 0.1215, 0.6798, 0.4034], ["O", 0.2305, 0.2326, 0.7124], ["O", 0.6142, 0.9227, 0.5914], ["O", 0.1253, 0.6292, 0.5058], ["Hf", 0.3046, 0.5256, 0.3668], ["Hf", 0.9611, 0.9033, 0.5851], ["Hf", 0.6295, 0.2654, 0.7822], ["O", 0.827, 0.1978, 0.3176], ["O", 0.4968, 0.9473, 0.4949], ["O", 0.7293, 0.4904, 0.7902], ["O", 0.0565, 0.3296, 0.5009], ["Hf", 0.9053, 0.2136, 0.7586], ["O", 0.2462, 0.6651, 0.3559], ["O", 0.2639, 0.8606, 0.4463], ["O", 0.8021, 0.7786, 0.7845], ["O", 0.568, 0.3707, 0.5311], ["O", 0.6391, 0.4471, 0.6266], ["O", 0.3796, 0.2562, 0.6139], ["O", 0.0479, 0.1954, 0.8084], ["O", 0.0967, 0.1218, 0.5445], ["Hf", 0.6589, 0.4048, 0.4483], ["O", 0.6719, 0.3991, 0.3721], ["O", 0.2083, 0.1823, 0.4541], ["O", 0.5276, 0.2955, 0.722], ["O", 0.529, 0.9294, 0.369], ["O", 0.4703, 0.0586, 0.7976], ["O", 0.6078, 0.7109, 0.516], ["Hf", 0.464, 0.0217, 0.4186], ["O", 0.9334, 0.9218, 0.8879], ["O", 0.4294, 0.3544, 0.8203], ["Sc", 0.824, 0.6038, 0.6563], ["O", 0.7713, 0.027, 0.8059], ["O", 0.4994, 0.6486, 0.334], ["Hf", 0.6124, 0.5317, 0.3446], ["O", 0.9413, 0.1661, 0.4092], ["O", 0.0476, 0.7572, 0.3526], ["Hf", 0.3503, 0.0567, 0.6291], ["O", 0.3585, 0.6994, 0.5524], ["O", 0.2831, 0.5066, 0.8197], ["O", 0.6874, 0.1321, 0.7299], ["O", 0.3719, 0.0707, 0.3626], ["O", 0.916, 0.2558, 0.6776], ["O", 0.8415, 0.1104, 0.5082], ["O", 0.1238, 0.0926, 0.3415], ["O", 0.339, 0.8707, 0.612], ["O", 0.2912, 0.5401, 0.4434], ["Hf", 0.0126, 0.1844, 0.3093], ["Hf", 0.7166, 0.0843, 0.6489], ["O", 0.0454, 0.1854, 0.2349], ["Hf", 0.0994, 0.0304, 0.7037], ["O", 0.4949, 0.5964, 0.625], ["Hf", 0.3371, 0.2267, 0.5207], ["H", 0.8253, 0.2839, 0.3229], ["H", 0.6778, 0.483, 0.2442], ["H", 0.5291, 0.7474, 0.3327], ["H", 0.003, 0.1465, 0.2014], ["H", 0.9856, 0.9084, 0.9154], ["H", 0.4698, 0.3134, 0.8455], ["H", 0.6951, 0.6955, 0.8878], ["H", 0.6566, 0.3586, 0.8794]]}, "definitions": "The barrier for holes is the channel's valence edge less the insulator's, and that for electrons is the insulator's conduction edge less the channel's. By our own rule, the glass's valence edge passes over one filled level for every 20 anions, which in oxides usually puts it 0.2 to 0.7 eV under the highest, and with nitrogen can put it further. Its conduction edge passes over up to as many empty levels that are spread over fewer than ten atoms.", "run_times": ["r²SCAN and HSE06 on the channel in our DFT code, 2 runs (3 to 12 atoms): 8 to 30 s each on 16 vCPUs (AMD EPYC, Intel Xeon).", "melt, quench and vibrations of the glass with PET-MAD, 6 runs (106 atoms): 2,211 to 2,326 s each on 4 vCPUs (AMD EPYC).", "r²SCAN relaxation of the glass in our DFT code, 6 runs (106 atoms): 157 to 809 s each on 16 vCPUs (AMD EPYC, Intel Xeon).", "levels of the glass in our DFT code, once with HSE06 and twice with dielectric-dependent PBE0, 6 runs (106 atoms): 526 to 819 s each on 16 vCPUs (AMD EPYC, Intel Xeon).", "melt and quench of the film with PET-MAD, 16 runs (124 atoms): 1,875 to 2,293 s each on 4 vCPUs (AMD EPYC).", "relaxation of the sheet on the film with PET-MAD and D3, 16 runs (160 atoms): 448 to 923 s each on 4 vCPUs (AMD EPYC).", "r²SCAN+rVV10 relaxation of the stack in our DFT code, 16 runs (160 atoms): 98 to 421 s each on 16 vCPUs (AMD EPYC, Intel Xeon)."]}